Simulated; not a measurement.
{"formula": "LaOs2", "space_group": "P6_3/mmc", "property": "relaxed structure and ground state", "method": {"name": "MS2", "program": "VASP 6.6.1", "in_general": "The crystal is relaxed with density functional theory in VASP, a plane-wave PAW code, using MS2, a meta-GGA functional, with spin. DFT starts from a learned potential's guess (PET-MAD or PET-OMat) where that lies near the starting structure, and from the starting structure too where the guess goes far. A few collinear magnetic orders are tried wherever a moment survives, and the relaxation keeps the starting symmetry unless such an order lowers it. All this is at 0 K, for perfectly ordered crystals, without zero-point energy, spin–orbit coupling, a Hubbard U or long-range dispersion forces. VASP gives the energies, forces and stresses, and our own optimiser moves the atoms and the cell, with the stress corrected for the finite cutoff. In our tests, runs on one structure settled in states up to 0.17 eV per atom apart, and volumes were up to 8% too small."}, "values": {"volume_Å3_per_atom": 18.65, "density_g_per_cm3": 15.42, "formation_energy_eV_per_atom": 0.014, "band_gap_eV": 0.0, "magnetic_order": "none"}, "structure": {"cell": {"a": 5.311, "c": 9.162}, "sites": [["La", "4f", "1/3", "2/3", 0.0642], ["Os", "2a", 0, 0, 0], ["Os", "6h", 0.8311, 0.6622, 0.25]], "relaxed_in": "MS2", "starting_structure": "a calculated one from the Materials Project", "before_relaxation": {"space_group": "P6_3/mmc", "cell": {"a": 5.346, "c": 9.327}, "sites": [["La", "4f", "1/3", "2/3", 0.0651], ["Os", "2a", 0, 0, 0], ["Os", "6h", 0.8308, 0.6616, 0.25]]}}, "notes_on_the_results": {"notes": ["Relaxed LaOs₂: space group P6_3/mmc, 12 atoms in the primitive cell, 18.65 Å³ per atom, 15.42 g/cm³", "Neighbours: La has 12 Os (3 at 3.12, 6 at 3.15 and 3 at 3.25 Å) and 4 La (3 at 3.28 and 1 at 3.40 Å). Os1 has 6 Os at 2.77 Å and 6 La at 3.12 Å [icosahedron]. Os2 has 6 Os (2 at 2.62, 2 at 2.69 and 2 at 2.77 Å) and 6 La (4 at 3.15 and 2 at 3.25 Å) [icosahedron].", "Formation energy: 0.014 eV per atom, from double hcp La (space group P6_3/mmc) and hcp Os (space group P6_3/mmc).", "Magnetism: no moments. No lower state came from starting with parallel or opposed spins.", "Band gap (MS2): none, so it is a metal. The density of states at the Fermi level, averaged over about 0.1 eV, is 1.05 per eV per atom."]}, "run_times": {"this_calculation": ["VASP, MS2 single point, 8 runs (12 atoms, light settings): from 5.6 min (32 k-points, spin-polarised) to 12 min (144 k-points) on 4 vCPUs, summing to 71 min.", "VASP, MS2 single point, 2 runs (12 atoms): 6.3 min (144 k-points, spin-polarised, light settings) and 11 min (320 k-points) on 16 vCPUs.", "The learned potential PET-OMat, finite-difference Hessian to precondition DFT's relaxation (12 atoms): 10 s on 4 vCPUs (AMD EPYC).", "VASP, MS2 relaxation (12 atoms, 144 k-points, 6 steps): 16 min on 16 vCPUs (AMD EPYC).", "VASP, MS2 single point with band energies (12 atoms, 320 k-points, bands at 64 k-points): 16 min on 16 vCPUs (AMD EPYC).", "Together these used 18 vCPU-hours."]}}